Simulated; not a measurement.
{"material": "amorphous SiO₂/largely crystalline HfO₂ with an oxide layer of Li", "family": "dipole layers between amorphous silica and largely crystalline hafnia", "design": {"dopant": "Li", "codopant": null, "share": 50}, "added_cations_1e14_per_cm2": {"Li": 7.26}, "method": "Learned potentials made this structure. NEP89 quenched the two films, and PET-MAD relaxed them, and then, with every mass set to 25 u, melted the middle of the stack at 5000 K, held it at 3200 K for 4.5 ps, cooled it to 1400 K in 9 ps and then to 100 K, and relaxed it. r²SCAN at 500 eV (PAW, Γ point, dipole correction) then relaxed it for up to 12 steps, towards 0.12 eV/Å. Atoms tagged 0 stayed where the potentials put them, and those tagged 2 moved as one body. The undoped stacks' and crystalline oxides' values were calculated beforehand in the DFT code, with the same PAW files. A threshold shift is the vacuum step of a blank, which is the same stack with a layer of HfO₂, less this stack's.", "check_against_measurements": "This method missed its check: for six elements, differences between mean shifts were 0.32 V off, where 0.25 was allowed and predicting no change gives 0.44. That supports a large change's direction, and not its size. The other quantities are unchecked. No measured shift was compared for Li.", "limits": "There is no silicon channel, gate metal or fixed charge, and the layer was put at the interface by hand. The potentials have no explicit long-range electrostatics. PET-MAD's energies favour large dipoles more than r²SCAN's do, so it probably exaggerates differences between layers. The slab's free faces can set its gap. The melt's height is fixed by an assumed volume for each oxide, which the added thickness mostly repeats.", "note": "This is one small glass. Its step scatters from glass to glass by 0.6 to 1.2 V, depending on the layer, so only the mean of many is a prediction. A state's shares are as the DFT code divides it among the atoms, and another division would give other shares.", "zero_of_the_shifts": "The blank only adds HfO₂ to HfO₂, which should shift nothing, yet its vacuum step lies 0.26 ± 0.05 V from that of the stack with no layer, for an unknown cause. So the zero of these shifts is unsure by about that much, and those from the blank were mostly more negative than the measured ones.", "threshold_shift_of_all_cells_V": {"mean": -0.852, "standard_error": 0.079, "cells": 126, "mean_from_the_stack_with_no_layer": -0.586}, "r2SCAN": {"vacuum_step_hafnia_less_silica_eV": -0.348, "slab_gap_eV": 4.331, "highest_filled_state_shares": {"O": 0.95, "Si": 0.0, "Hf": 0.05, "Li": 0.0}, "lowest_empty_state_shares": {"O": 0.67, "Si": 0.27, "Hf": 0.03, "Li": 0.03}, "threshold_shift_V": -1.513, "largest_force_left_eV_per_angstrom": 0.089, "dopants": {"Li": {"effective_coordination_number": 3.23, "oxygen_bond_angstrom": 1.974, "share_of_its_oxygens_on_Si": 0.48, "share_of_its_oxygens_on_Hf": 0.71}}, "Si_O_Si_bridges": 42, "oxygens_on_one_Si": 12, "O_O_bonds": 0}, "structure_from_the_learned_potentials": {"cell_angstrom": [10.5, 10.5, 28.0], "elements": "O O O O Si O Si O O O O O Si O O Si Si Si O Si Si O O O Si O Si O O Si O O O Si O O O O O Si Si O O Si O O O O O Si Si O O O O O O Si Si O Si O O O Si Si O O Si O O Si O Hf Hf O O O O O O O O O O O O Hf O O Hf Hf O O O Hf Hf O O Hf O Hf Hf O Hf Hf Hf Hf O O Hf O Hf O O O O O O O O O O Hf O O O O Hf Hf Hf Hf O O O O Hf O Hf O O Hf O O O Li Li Li Li Li Li Li Li O O O", "tags": "010011110010000101000110111100010010000011101100100010111111000110101101212112222211122112221222111211121121112222121111211121222112122222212111111111111111", "positions_angstrom": [[7.958, 3.794, 7.851], [6.188, 8.612, 10.234], [5.118, 6.359, 5.551], [9.864, 5.05, 6.3], [2.907, 9.702, 9.756], [0.731, 2.809, 9.926], [2.554, 4.986, 11.188], [6.303, 10.357, 12.468], [9.252, 0.925, 8.002], [0.346, 1.408, 5.869], [2.699, 4.138, 12.555], [6.62, 9.999, 7.865], [1.799, 3.466, 8.813], [5.679, 4.941, 7.64], [5.818, 0.955, 5.692], [0.291, 6.701, 11.85], [1.825, 1.175, 6.547], [6.97, 9.462, 11.383], [1.164, 7.209, 6.758], [4.845, 2.131, 6.243], [5.746, 4.946, 6.007], [6.324, 3.763, 9.943], [6.088, 2.906, 12.477], [1.703, 10.051, 6.552], [0.954, 1.302, 10.569], [3.783, 8.103, 13.532], [7.951, 6.623, 11.822], [6.889, 5.432, 12.108], [5.318, 7.782, 7.88], [0.31, 5.913, 7.332], [3.46, 8.271, 6.206], [0.928, 5.338, 11.156], [8.858, 8.914, 9.031], [5.643, 9.071, 8.814], [2.904, 8.92, 11.149], [2.117, 8.838, 8.631], [7.311, 4.863, 5.542], [4.976, 3.59, 5.491], [1.847, 2.175, 7.835], [2.095, 8.552, 7.033], [9.32, 7.484, 9.543], [0.686, 6.111, 17.097], [7.814, 0.138, 10.476], [9.296, 1.217, 6.373], [9.393, 6.253, 12.539], [2.92, 4.099, 9.85], [4.357, 10.012, 9.132], [9.771, 6.56, 8.357], [8.16, 6.59, 10.215], [6.4, 3.652, 8.324], [5.002, 7.804, 6.28], [8.697, 2.614, 5.797], [10.484, 7.728, 10.639], [8.28, 0.032, 5.823], [10.318, 0.26, 10.193], [8.421, 3.244, 11.505], [3.363, 6.374, 11.396], [8.993, 10.493, 9.332], [6.965, 3.867, 11.467], [1.392, 7.396, 12.774], [6.719, 10.214, 6.228], [3.318, 1.574, 5.969], [5.481, 2.404, 7.753], [0.973, 1.475, 12.15], [1.289, 7.424, 17.808], [8.514, 4.124, 6.354], [2.337, 0.686, 10.032], [6.064, 8.851, 5.603], [3.27, 4.378, 14.099], [7.671, 8.183, 12.193], [1.253, 4.799, 8.064], [2.928, 7.747, 12.262], [6.361, 2.278, 20.686], [8.902, 9.137, 18.316], [7.826, 2.275, 22.078], [7.145, 9.544, 17.527], [10.44, 4.024, 18.887], [1.108, 5.778, 20.689], [1.109, 9.282, 20.685], [1.111, 2.281, 20.695], [9.084, 9.291, 20.488], [3.872, 7.532, 22.444], [6.914, 3.65, 15.348], [7.856, 4.18, 18.658], [1.64, 0.369, 15.105], [6.678, 4.023, 22.508], [3.835, 9.292, 20.489], [1.594, 1.901, 13.932], [2.33, 3.449, 17.524], [3.871, 4.03, 22.455], [5.248, 7.526, 20.979], [7.831, 5.775, 22.077], [6.312, 7.561, 15.058], [1.434, 7.53, 22.498], [9.087, 2.279, 20.496], [5.242, 0.528, 20.978], [6.344, 3.831, 17.41], [6.034, 0.791, 14.966], [2.207, 5.012, 15.084], [10.492, 0.531, 20.98], [2.611, 7.274, 18.683], [6.205, 7.669, 17.0], [5.956, 0.535, 16.953], [6.684, 7.526, 22.504], [3.575, 9.141, 18.387], [5.562, 2.625, 14.378], [7.831, 9.28, 22.074], [3.601, 2.289, 18.393], [7.438, 1.854, 17.537], [9.986, 0.491, 18.816], [2.581, 5.778, 22.074], [6.358, 9.277, 20.689], [2.579, 2.279, 22.083], [9.118, 4.03, 22.452], [4.889, 2.364, 16.755], [1.427, 0.528, 22.507], [0.33, 3.183, 14.569], [4.639, 9.294, 16.661], [9.318, 4.512, 16.562], [4.775, 4.867, 14.18], [9.118, 0.527, 22.453], [10.445, 7.666, 18.802], [4.936, 3.856, 18.869], [9.258, 5.632, 18.24], [6.675, 0.528, 22.504], [5.816, 5.679, 16.973], [3.869, 0.531, 22.451], [1.43, 4.032, 22.509], [10.496, 7.531, 20.976], [9.186, 2.442, 18.363], [0.822, 0.246, 16.946], [10.495, 4.027, 20.984], [8.058, 7.233, 17.873], [9.085, 5.781, 20.492], [9.123, 7.532, 22.445], [3.838, 5.776, 20.492], [2.58, 9.283, 22.073], [3.836, 2.283, 20.497], [5.243, 4.024, 20.983], [0.035, 2.123, 16.887], [6.359, 5.774, 20.692], [0.867, 4.127, 16.38], [5.102, 7.758, 18.798], [4.935, 0.513, 18.783], [1.809, 8.759, 16.993], [8.84, 3.567, 15.029], [10.052, 3.831, 11.102], [6.349, 5.53, 15.099], [3.168, 9.011, 15.156], [4.044, 5.906, 18.639], [5.046, 6.854, 13.883], [6.17, 9.404, 14.1], [7.367, 1.435, 11.925], [3.434, 2.7, 14.368], [2.443, 0.513, 18.18], [9.816, 9.503, 16.67]]}, "structure_after_r2SCAN": {"cell_angstrom": [10.5, 10.5, 28.0], "elements": "O O O O Si O Si O O O O O Si O O Si Si Si O Si Si O O O Si O Si O O Si O O O Si O O O O O Si Si O O Si O O O O O Si Si O O O O O O Si Si O Si O O O Si Si O O Si O O Si O Hf Hf O O O O O O O O O O O O Hf O O Hf Hf O O O Hf Hf O O Hf O Hf Hf O Hf Hf Hf Hf O O Hf O Hf O O O O O O O O O O Hf O O O O Hf Hf Hf Hf O O O O Hf O Hf O O Hf O O O Li Li Li Li Li Li Li Li O O O", "tags": "010011110010000101000110111100010010000011101100100010111111000110101101212112222211122112221222111211121121112222121111211121222112122222212111111111111111", "positions_angstrom": [[7.958, 3.794, 7.851], [6.193, 8.59, 10.222], [5.118, 6.359, 5.551], [9.864, 5.05, 6.3], [2.911, 9.698, 9.763], [0.743, 2.807, 9.928], [2.638, 4.986, 11.186], [6.258, 10.332, 12.446], [9.252, 0.925, 8.002], [0.346, 1.408, 5.869], [2.939, 4.13, 12.523], [6.62, 9.999, 7.865], [1.799, 3.466, 8.813], [5.679, 4.941, 7.64], [5.818, 0.955, 5.692], [0.353, 6.694, 11.861], [1.825, 1.175, 6.547], [6.956, 9.445, 11.377], [1.164, 7.209, 6.758], [4.845, 2.131, 6.243], [5.746, 4.946, 6.007], [6.335, 3.751, 9.944], [6.186, 2.897, 12.5], [1.703, 10.051, 6.552], [0.967, 1.304, 10.584], [3.87, 8.078, 13.526], [7.994, 6.624, 11.828], [6.948, 5.421, 12.094], [5.318, 7.782, 7.88], [0.31, 5.913, 7.332], [3.46, 8.271, 6.206], [1.003, 5.303, 11.235], [8.858, 8.914, 9.031], [5.643, 9.071, 8.814], [2.93, 8.946, 11.171], [2.117, 8.838, 8.631], [7.311, 4.863, 5.542], [4.976, 3.59, 5.491], [1.847, 2.175, 7.835], [2.095, 8.552, 7.033], [9.347, 7.489, 9.549], [1.131, 6.114, 17.145], [7.798, 0.128, 10.47], [9.296, 1.217, 6.373], [9.442, 6.267, 12.542], [2.937, 4.1, 9.83], [4.357, 10.012, 9.132], [9.771, 6.56, 8.357], [8.193, 6.595, 10.222], [6.4, 3.652, 8.324], [5.002, 7.804, 6.28], [8.697, 2.614, 5.797], [10.537, 7.693, 10.624], [8.28, 0.032, 5.823], [10.303, 0.28, 10.219], [8.479, 3.244, 11.442], [3.402, 6.404, 11.348], [8.991, 10.498, 9.344], [7.02, 3.857, 11.459], [1.449, 7.41, 12.774], [6.719, 10.214, 6.228], [3.318, 1.574, 5.969], [5.481, 2.404, 7.753], [1.063, 1.479, 12.158], [1.733, 7.446, 17.821], [8.514, 4.124, 6.354], [2.323, 0.678, 9.992], [6.064, 8.851, 5.603], [3.531, 4.386, 14.066], [7.705, 8.19, 12.175], [1.253, 4.799, 8.064], [2.988, 7.748, 12.264], [6.816, 2.305, 20.683], [9.34, 9.157, 18.312], [8.281, 2.303, 22.075], [7.597, 9.581, 17.491], [10.873, 4.043, 18.874], [1.563, 5.806, 20.686], [1.563, 9.31, 20.682], [1.566, 2.309, 20.692], [9.539, 9.319, 20.485], [4.327, 7.559, 22.442], [7.257, 3.704, 15.309], [8.287, 4.21, 18.668], [2.003, 0.39, 15.094], [7.133, 4.051, 22.505], [4.29, 9.32, 20.486], [1.885, 1.884, 13.88], [2.768, 3.457, 17.5], [4.325, 4.057, 22.452], [5.703, 7.554, 20.976], [8.286, 5.802, 22.074], [6.562, 7.592, 15.037], [1.888, 7.558, 22.495], [9.541, 2.306, 20.493], [5.697, 0.556, 20.975], [6.786, 3.871, 17.403], [6.436, 0.834, 14.942], [2.474, 5.06, 15.029], [10.947, 0.558, 20.977], [3.048, 7.325, 18.714], [6.632, 7.71, 16.985], [6.397, 0.562, 16.936], [7.138, 7.553, 22.501], [4.017, 9.185, 18.385], [5.835, 2.658, 14.469], [8.286, 9.307, 22.072], [4.045, 2.325, 18.386], [7.872, 1.903, 17.494], [10.424, 0.511, 18.813], [3.035, 5.806, 22.072], [6.813, 9.305, 20.686], [3.034, 2.307, 22.08], [9.573, 4.057, 22.449], [5.3, 2.399, 16.716], [1.881, 0.556, 22.504], [0.678, 3.148, 14.593], [5.064, 9.35, 16.654], [9.716, 4.537, 16.568], [5.025, 4.901, 14.202], [9.572, 0.555, 22.45], [10.889, 7.706, 18.802], [5.387, 3.873, 18.856], [9.688, 5.666, 18.25], [7.13, 0.556, 22.501], [6.267, 5.718, 16.98], [4.323, 0.558, 22.448], [1.885, 4.06, 22.506], [10.95, 7.558, 20.973], [9.603, 2.469, 18.375], [1.245, 0.283, 16.968], [10.949, 4.055, 20.981], [8.504, 7.264, 17.831], [9.54, 5.808, 20.489], [9.577, 7.56, 22.442], [4.293, 5.803, 20.489], [3.034, 9.31, 22.07], [4.29, 2.31, 20.494], [5.698, 4.052, 20.98], [0.458, 2.146, 16.909], [6.814, 5.801, 20.69], [1.258, 4.133, 16.399], [5.552, 7.793, 18.775], [5.389, 0.556, 18.767], [2.248, 8.772, 16.981], [9.194, 3.6, 15.044], [10.131, 3.815, 11.176], [6.643, 5.571, 15.077], [3.322, 9.042, 15.18], [4.502, 5.963, 18.641], [5.165, 6.899, 14.006], [6.32, 9.437, 14.128], [7.324, 1.407, 11.918], [3.692, 2.725, 14.372], [2.883, 0.538, 18.182], [10.263, 9.516, 16.682]]}, "run_times": ["melt and quench of 2 cells with the learned potential PET-MAD, 64 runs (156 atoms): 1,979 to 5,468 s each on 4 vCPUs (AMD EPYC, Intel Xeon).", "r²SCAN relaxation, 126 runs (156 atoms): 79 to 797 s each on 16 vCPUs (AMD EPYC, Intel Xeon).", "HSE06 single point, 4 runs (156 atoms): 360 to 636 s each on 16 vCPUs (AMD EPYC, Intel Xeon)."]}